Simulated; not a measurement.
{"formula": "InGaSn6", "space_group": "P4/mmm", "property": "Bader charges", "method": {"name": "r²SCAN, with Bader's analysis of the density", "program": "our DFT code", "known_error": "In our tests on over 100 crystals, our DFT code's and VASP's mean charges of an element differed by 0.01 e in the median, and by about 0.3 e at most, in perchlorates, where our DFT code's match a calculation with all the electrons."}, "notes": ["A Bader charge is not an oxidation state: in a salt it's usually smaller, and in an alloy it also counts how the atoms share the space.", "Our own script averages the atoms' charges, and gives any maximum of the density on a bond between two like atoms of a non-metal or metalloid to those atoms.", "Electrons between the atoms, as in an electride, count as an atom's unless the density has a maximum there.", "The values leave out spin–orbit coupling.", "The remaining notes are on the crystal's structure and ground state.", "r²SCAN puts grey tin, the reference for Sn, about 0.1 eV per atom too far below white tin, the metal (against the real difference in Mehl et al., arXiv:2010.07168). So a metal's formation energy can be about 0.1 eV too high for each Sn atom, as our fit to measured intermetallics also finds, with a wide scatter. That changes its energy above the hull only where elemental Sn is a competing phase."], "values": {"mean_charges_e": {"In": 0.15, "Ga": -0.03, "Sn": -0.02}, "mean_basin_volumes_Å3": {"In": 24.9, "Ga": 21.8, "Sn": 27.1}}, "structure": {"cell": {"a": 5, "c": 8.36}, "sites": [["In", "1a", 0, 0, 0], ["Ga", "1b", 0, 0, 0.5], ["Sn", "1c", 0.5, 0.5, 0], ["Sn", "1d", 0.5, 0.5, 0.5], ["Sn", "4i", 0, 0.5, 0.2584]], "relaxed_in": "r²SCAN", "starting_structure": "a calculated one from the Alexandria database"}, "ground_state": {"method": "r²SCAN", "program": "our DFT code", "energy_above_hull_meV_per_atom": 211, "magnetic_order": "none"}, "run_times": {"this_property": ["Our DFT code, r²SCAN single point with Bader charges (8 atoms, 392 k-points): 13 s on 4 vCPUs (AMD EPYC)."]}}